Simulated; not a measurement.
{"material": "ZrO2 with Sr on 3.12% of the cation sites and compensating vacancies on 1.56% of the O sites, as a (001) film at -3% biaxial strain", "series": ["Fluorite oxides with 1 Sr on cation sites and 1 anion vacancy, in a cell of 32 formula units, as a (001) film at -3% strain: the host changes", "ZrO2 with 1 Sr on cation sites and 1 anion vacancy, in a cell of 32 formula units, as a (001) film: the strain changes", "ZrO2 with 1 X on cation sites and 1 anion vacancy, in a cell of 32 formula units, as a (001) film at -3% strain: the element X changes"], "method": "Plane-wave PAW DFT in our DFT code, with static nuclei, in a neutral periodic cell of 32 formula units, Zr31SrO63. Structures were searched with the learned potential PET-MAD, which also proposed the steps, and relaxed on r²SCAN+rVV10's forces at the k-point (¼, ¼, ¼). Values in r²SCAN, PBEsol and LDA are each relaxed again in that functional, on its own lattice, and HSE06's are single points on the r²SCAN+rVV10 structures. Energies, gaps and charges are taken on four k-points that include Γ, after a search for lower electronic states, which also tries spin in the main method, and in the others if the gap is narrow. A gap is between the last filled and the first empty level there, a defect's included. The smooth cutoff is centred at 570 eV, or 510 eV in HSE06. The film is a bulk cell with no surfaces, whose plane is held at this strain from the same composition's stress-free polar phase (positive is tensile). It can stretch and shear out of that plane. The polar phase's long axis is a, its polar and spacer layers alternate along b, and its polar axis is c. Space groups are those of the pure oxides. The starting state was tested for a plateau by relaxing its atoms further, towards 0.001 eV/Å, and then its cell if they moved, and any fall of over 0.5 meV per formula unit was kept. The reversed states and any minimum on a route weren't tested so. The cations are in one fixed quasi-random arrangement. Coordinations are Hoppe's effective ones, with their weighted bond lengths. The dopants' and vacancies' sites aren't searched again in the reversed state, so it can differ in energy. Uniform reversal is a climbing elastic band on which the rows of anions along c are held in step, as is the ions' net shift along a and b. The atoms are otherwise free. A barrier is its top over the starting state. That top wasn't tested for a second unstable direction, so a lower way may lie beside it. The polarisation is half the charge that a reversal moves along c, by Berry phases. Those phases, and the images' and the reversed state's energies, are at (¼, ¼, ¼). The steepest slope is the field along c at which the band's own path would run downhill throughout. Nothing is relaxed in a field, so it only estimates the intrinsic coercive field. Real films switch by nuclei and moving walls, at lower fields. The free path holds no atoms, and its barrier depends on the cell's size. It was searched with PET-MAD, on which its way between the saddles rests. The other methods have only the saddle that is highest in the main one.", "known_errors": ["The checks against measurements give mean differences, for r²SCAN+rVV10 unless another method is named. Our marks were set beforehand. A value's is in brackets, and changes between compositions or stresses have to be within 50% of their size, with 80% going the right way.", "The polarisation by the tetragonal route, against spontaneous ones inferred from Y-doped HfO2 films: 12% off on 3 values (mark 20%). This met our marks.", "That polarisation, against √3 times the remanent one of (111) HfO2 films with Ce, Y or Zr: 2.1 times as large on 5 values (mark 20%); the changes are 46% off; 2 of 2 go the right way. This missed our marks. A remanent value counts only the part of a film that is polar and switches.", "The steepest slope of a uniform reversal's energy against its polarisation, on the route where it's least, against the coercive fields along c of (111) HfO2 films with Ce, Y or Zr: 7.7 times as large on 5 values (mark 50%). This missed our marks. Films switch by nuclei and moving walls.", "Barriers have no measured values. Other dopants weren't checked, nor the effects of vacancies or strain.", "VASP's r²SCAN+rVV10 differs by 4% on 22 barriers (of 74 meV per formula unit on average).", "In undoped crystals, on 24 barriers (of 106 meV per formula unit on average), the differences from the RPA are 5% for r²SCAN+rVV10, 7% for r²SCAN, 5% for PBEsol, 9% for LDA and 12% for HSE06.", "The free path is searched twice, the second time harder, and the lower sound one is kept. ", "Our DFT code warns that the Berry phases' mesh is coarse, but 2×2×4 k-points changed 15 polarisations by 0.3% at most.", "Another quasi-random arrangement of the dopants changed 48 uniform barriers by 11% on average, and 37 meV per formula unit at most."], "doubts": ["Some of these results are doubtful; see the notes after them."], "starting_state": {"r²SCAN+rVV10": {"a_b_c_A": [5.123, 4.914, 5.214], "angles_deg": [90.0, 90.1, 90.0], "volume_per_cation_site_A3": 32.81, "by_element": {"Sr": {"coordination": 6.2, "bond_A": 2.424, "bader_charge_e": 1.58}, "Zr": {"coordination": 6.7, "bond_A": 2.12, "bader_charge_e": 2.68}, "O": {"coordination": 3.4, "bond_A": 2.12, "bader_charge_e": -1.34}}, "mean_anion_shifts_from_fluorite_A": {"tetragonal_along_a": 0.337, "polar_along_c": 0.31, "antipolar_along_c": 0.31}, "mean_stress_in_the_plane_GPa": -14.2}, "gap_eV": {"r²SCAN+rVV10": 4.09, "HSE06": 5.2}}, "uniform_reversal": {"by the tetragonal structure": {"motion": "The threefold oxygens go back through their fluorite sites, and the same layers end polar.", "barrier_meV_per_formula_unit": {"r²SCAN+rVV10": 43.0, "r²SCAN": 42.5, "PBEsol": 37.6, "HSE06": 36.9}, "polarisation_uC_per_cm2": {"r²SCAN+rVV10": 55.5, "r²SCAN": 54.6, "PBEsol": 55.5}, "steepest_slope_as_a_field_there_and_back_MV_per_cm": {"r²SCAN+rVV10": [9.2, 7.2], "r²SCAN": [8.9, 5.9], "PBEsol": [8.3, 7.1]}, "reversed_state's_energy_meV_per_formula_unit": {"r²SCAN+rVV10": 35.5, "r²SCAN": 33.6, "PBEsol": 30.7}, "r²SCAN+rVV10": {"tetragonal_minimum": "yes", "anions'_mean_travel_against_the_cations_A": 0.554, "effective_charge_of_an_anion_over_that_travel_e": -2.08, "images": {"charge_switched_uC_per_cm2": [0.0, 7.4, 14.8, 22.2, 28.7, 42.8, 57.5, 69.2, 79.6, 88.1, 94.4, 103.9, 111.1], "energy_meV_per_formula_unit": [0.0, 6.7, 20.2, 30.9, 34.2, 22.5, 7.4, 16.5, 31.6, 40.6, 42.9, 38.7, 35.5], "largest_force_left_eV_per_A": 0.04}}, "top": {"r²SCAN+rVV10": {"a_b_c_A": [5.123, 4.914, 5.212], "angles_deg": [90.9, 90.1, 90.0], "volume_per_cation_site_A3": 32.8, "by_element": {"Sr": {"coordination": 6.8, "bond_A": 2.382, "bader_charge_e": 1.58}, "Zr": {"coordination": 6.6, "bond_A": 2.122, "bader_charge_e": 2.69}, "O": {"coordination": 3.4, "bond_A": 2.125, "bader_charge_e": -1.35}}, "mean_anion_shifts_from_fluorite_A": {"tetragonal_along_a": 0.272, "polar_along_c": -0.155, "antipolar_along_c": -0.129}, "mean_stress_in_the_plane_GPa": -15.2}, "gap_eV": {"r²SCAN+rVV10": 4.11, "HSE06": 5.24}}}, "with the layers changing roles": {"motion": "The spacer layers turn polar as the polar ones turn into spacers. Halfway is the Pbcn structure, or the tetragonal one where the antipolar shift vanishes.", "barrier_meV_per_formula_unit": {"r²SCAN+rVV10": 56.8, "r²SCAN": 54.8, "PBEsol": 51.0, "HSE06": 50.1}, "polarisation_uC_per_cm2": {"r²SCAN+rVV10": 58.4, "r²SCAN": 57.0, "PBEsol": 58.4, "LDA": 58.7}, "steepest_slope_as_a_field_there_and_back_MV_per_cm": {"r²SCAN+rVV10": [10.0, 7.9], "r²SCAN": [9.8, 7.5], "PBEsol": [9.0, 7.1], "LDA": [12.1, 8.9]}, "reversed_state's_energy_meV_per_formula_unit": {"r²SCAN+rVV10": 31.5, "r²SCAN": 29.9, "PBEsol": 29.1, "LDA": 30.1}, "antipolar_shift_near_halfway_A": {"r²SCAN+rVV10": 0.02, "r²SCAN": 0.01, "PBEsol": 0.01, "LDA": 0.01}, "r²SCAN+rVV10": {"anions'_mean_travel_against_the_cations_A": 0.585, "effective_charge_of_an_anion_over_that_travel_e": -2.08, "images": {"charge_switched_uC_per_cm2": [0.0, 9.0, 18.6, 28.8, 38.5, 47.9, 57.0, 70.4, 82.3, 93.6, 100.7, 108.5, 116.9], "energy_meV_per_formula_unit": [0.0, 9.6, 28.6, 39.2, 35.9, 24.9, 16.5, 24.7, 46.1, 56.6, 51.6, 39.4, 31.5], "largest_force_left_eV_per_A": 0.03}}, "top": {"r²SCAN+rVV10": {"a_b_c_A": [5.123, 4.914, 5.218], "angles_deg": [90.5, 89.9, 90.0], "volume_per_cation_site_A3": 32.84, "by_element": {"Sr": {"coordination": 6.7, "bond_A": 2.393, "bader_charge_e": 1.58}, "Zr": {"coordination": 6.5, "bond_A": 2.117, "bader_charge_e": 2.69}, "O": {"coordination": 3.3, "bond_A": 2.121, "bader_charge_e": -1.35}}, "mean_anion_shifts_from_fluorite_A": {"tetragonal_along_a": 0.277, "polar_along_c": -0.149, "antipolar_along_c": 0.14}, "mean_stress_in_the_plane_GPa": -15.4}, "gap_eV": {"r²SCAN+rVV10": 4.1, "HSE06": 5.21}}}, "across the cation planes": {"motion": "The threefold oxygens go on through a plane of cations, by the Pbcm structure. That moves charge the opposite way to the other two routes.", "barrier_meV_per_formula_unit": {"r²SCAN+rVV10": 98.1, "r²SCAN": 105.9, "PBEsol": 99.2, "LDA": 101.5, "HSE06": 120.7}, "polarisation_uC_per_cm2": {"r²SCAN+rVV10": 61.5, "r²SCAN": 62.4, "PBEsol": 62.3, "LDA": 63.8}, "steepest_slope_as_a_field_there_and_back_MV_per_cm": {"r²SCAN+rVV10": [14.7, 17.5], "r²SCAN": [15.3, 17.5], "PBEsol": [15.3, 17.8], "LDA": [16.2, 20.2]}, "reversed_state's_energy_meV_per_formula_unit": {"r²SCAN+rVV10": -0.1, "r²SCAN": -0.1, "PBEsol": -0.2, "LDA": -0.2}, "r²SCAN+rVV10": {"anions'_mean_travel_against_the_cations_A": 0.664, "effective_charge_of_an_anion_over_that_travel_e": -1.93, "images": {"charge_switched_uC_per_cm2": [0.0, 11.2, 25.1, 43.7, 61.9, 76.4, 86.9, 97.1, 106.6, 115.2, 123.0], "energy_meV_per_formula_unit": [0.0, 13.8, 53.6, 83.0, 80.3, 98.4, 89.3, 63.1, 29.7, 6.8, -0.1], "largest_force_left_eV_per_A": 0.07}}, "top": {"r²SCAN+rVV10": {"a_b_c_A": [5.123, 4.914, 5.204], "angles_deg": [89.7, 89.8, 90.0], "volume_per_cation_site_A3": 32.75, "by_element": {"Sr": {"coordination": 6.0, "bond_A": 2.433, "bader_charge_e": 1.58}, "Zr": {"coordination": 6.2, "bond_A": 2.11, "bader_charge_e": 2.66}, "O": {"coordination": 3.1, "bond_A": 2.103, "bader_charge_e": -1.34}}, "mean_anion_shifts_from_fluorite_A": {"tetragonal_along_a": 0.37, "polar_along_c": 0.719, "antipolar_along_c": 0.71}, "mean_stress_in_the_plane_GPa": -9.8}, "gap_eV": {"r²SCAN+rVV10": 3.7, "HSE06": 4.8}}}}, "easiest_uniform_route": {"r²SCAN+rVV10": "by the tetragonal structure", "r²SCAN": "by the tetragonal structure", "PBEsol": "by the tetragonal structure", "HSE06": "by the tetragonal structure"}, "lowest_free_path_found": {"search": "PET-MAD relaxed 14 paths, towards 3 reversed states. The one that was kept, by its r²SCAN+rVV10 top, began as the route across the cation planes, taken by single rows of oxygen. It has 5 high summits in PET-MAD, of which r²SCAN+rVV10 refined 1.", "barrier_meV_per_formula_unit": {"r²SCAN+rVV10": 21.2, "r²SCAN": 21.6, "PBEsol": 20.5, "LDA": 23.1, "HSE06": 24.4}, "PET-MAD": {"deepest_well_on_the_way_under_both_polar_states_meV_per_formula_unit": 35}, "r²SCAN+rVV10": {"barrier_eV_per_cell": 0.68, "barrier_over_the_lowest_uniform_one": 0.49, "rows_of_oxygen_at_the_top": {"under a fifth of the way": 0, "on their way": 1, "over four fifths of the way": 7}}, "top": {"r²SCAN+rVV10": {"a_b_c_A": [5.123, 4.914, 5.227], "angles_deg": [91.1, 90.1, 90.0], "volume_per_cation_site_A3": 32.89, "by_element": {"Sr": {"coordination": 6.2, "bond_A": 2.427, "bader_charge_e": 1.59}, "Zr": {"coordination": 6.5, "bond_A": 2.117, "bader_charge_e": 2.67}, "O": {"coordination": 3.3, "bond_A": 2.115, "bader_charge_e": -1.34}}, "mean_anion_shifts_from_fluorite_A": {"tetragonal_along_a": 0.313, "polar_along_c": 0.907, "antipolar_along_c": 0.898}, "mean_stress_in_the_plane_GPa": -13.0}, "gap_eV": {"r²SCAN+rVV10": 4.12, "HSE06": 5.24}}}, "changes": {"from": "ZrO2 with Sr on 3.12% of the cation sites and compensating vacancies on 1.56% of the O sites, as a (001) film at 0% biaxial strain", "the barrier to uniform reversal by the tetragonal structure, in meV per formula unit": {"r²SCAN+rVV10": 4.1, "PBEsol": 0.5, "HSE06": 1.4, "methods_agree_on_the_sign": "too close to tell among these, but there is no value in r²SCAN and LDA", "note": "The other case's record lists a doubt on this."}, "the barrier to uniform reversal with the layers changing roles, in meV per formula unit": {"r²SCAN+rVV10": 10.3, "r²SCAN": 11.1, "PBEsol": 6.1, "HSE06": 7.2, "methods_agree_on_the_sign": "too close to tell"}, "the barrier to uniform reversal across the cation planes, in meV per formula unit": {"r²SCAN+rVV10": -32.5, "r²SCAN": -36.6, "PBEsol": -35.9, "LDA": -31.2, "HSE06": -41.2, "methods_agree_on_the_sign": "yes"}, "the barrier on the lowest free path found, in meV per formula unit": {"r²SCAN+rVV10": -10.8, "r²SCAN": -10.5, "PBEsol": -8.1, "LDA": -8.6, "HSE06": -10.2, "methods_agree_on_the_sign": "yes"}, "the polarisation that reverses by the tetragonal structure, in μC/cm²": {"r²SCAN+rVV10": 7.4, "r²SCAN": 8.3, "PBEsol": 6.6, "methods_agree_on_the_sign": "yes among these, but there is no value in LDA"}, "the polarisation that reverses across the cation planes, in μC/cm²": {"r²SCAN+rVV10": -3.0, "r²SCAN": -3.5, "PBEsol": -2.3, "LDA": -0.8, "methods_agree_on_the_sign": "yes"}}, "r²SCAN+rVV10_structure_at_the_top_by_the_tetragonal_structure": {"cell_A": [[10.246, 0.0, 0.0], [0.0, 9.828, 0.0], [-0.014, -0.163, 10.422]], "fractional_positions": {"Sr": "0.9912 0.9934 0.0218", "Zr": "0.9995 0.0039 0.5299; 0.0095 0.2394 0.2758; 0.0118 0.2460 0.7765; 0.9892 0.5084 0.0313; 0.9930 0.4992 0.5224; 0.0056 0.7492 0.2864; 0.0221 0.7331 0.7697; 0.2503 0.9986 0.2735; 0.2605 0.0085 0.7801; 0.2359 0.2448 0.0285; 0.2418 0.2474 0.5276; 0.2585 0.5090 0.2822; 0.2686 0.5101 0.7851; 0.2355 0.7434 0.0364; 0.2437 0.7499 0.5324; 0.4884 0.0100 0.0301; 0.4892 0.0071 0.5257; 0.5057 0.2439 0.2789; 0.5115 0.2508 0.7791; 0.4871 0.5101 0.0356; 0.4919 0.5100 0.5313; 0.5117 0.7451 0.2862; 0.5220 0.7482 0.7849; 0.7575 0.0092 0.2813; 0.7467 0.0150 0.7648; 0.7376 0.2395 0.0283; 0.7421 0.2506 0.5240; 0.7599 0.5045 0.2801; 0.7659 0.5106 0.7814; 0.7362 0.7419 0.0420; 0.7490 0.7529 0.5322", "O": "0.1418 0.1210 0.1555; 0.1083 0.1162 0.3996; 0.1448 0.1133 0.6449; 0.1191 0.1216 0.8867; 0.0729 0.3519 0.1171; 0.1634 0.3620 0.3755; 0.0808 0.3524 0.6194; 0.1748 0.3592 0.8695; 0.1345 0.6079 0.1528; 0.1111 0.6193 0.4040; 0.1455 0.6136 0.6544; 0.1187 0.6122 0.9037; 0.1083 0.8575 0.1611; 0.1545 0.8701 0.3987; 0.0976 0.8616 0.6378; 0.1524 0.8613 0.8831; 0.3856 0.1429 0.1513; 0.3585 0.1386 0.4005; 0.3914 0.1434 0.6513; 0.3632 0.1447 0.9025; 0.3262 0.4043 0.1183; 0.4170 0.4003 0.3708; 0.3312 0.4045 0.6201; 0.4271 0.4074 0.8701; 0.3844 0.6459 0.1564; 0.3612 0.6416 0.4037; 0.3990 0.6466 0.6553; 0.3675 0.6492 0.9062; 0.3350 0.9034 0.1118; 0.4077 0.8953 0.3711; 0.3421 0.8996 0.6218; 0.4228 0.9031 0.8655; 0.6344 0.1065 0.1489; 0.6080 0.1158 0.3980; 0.6382 0.1235 0.6434; 0.6069 0.1152 0.8971; 0.5757 0.3490 0.1171; 0.6655 0.3554 0.3701; 0.5829 0.3624 0.6228; 0.6783 0.3529 0.8654; 0.6330 0.6089 0.1592; 0.6135 0.6157 0.4066; 0.6487 0.6228 0.6553; 0.6185 0.6132 0.9077; 0.5797 0.8523 0.1261; 0.6563 0.8638 0.3888; 0.5995 0.8736 0.6393; 0.6902 0.8632 0.8850; 0.8725 0.1490 0.1610; 0.8627 0.1334 0.4051; 0.8896 0.1358 0.6470; 0.8573 0.1344 0.8892; 0.8215 0.4074 0.1065; 0.9133 0.3924 0.3685; 0.8322 0.3980 0.6206; 0.9267 0.4104 0.8635; 0.8887 0.6361 0.1589; 0.8583 0.6330 0.4066; 0.8986 0.6312 0.6495; 0.8728 0.6667 0.9037; 0.8352 0.8803 0.1468; 0.9013 0.8845 0.3957; 0.8566 0.8813 0.6559"}}, "notes_on_the_results": {"doubts": ["In LDA, the reversed state of the route by the tetragonal structure relaxed to a structure nearer to the tetragonal phase. It ended 0.14 Å rms from the pure tetragonal phase, with 0 atoms over 0.7 Å from its sites, and 9% of the way to the polar phase.", "In PET-MAD the free path passes through a structure 35 meV per formula unit below both polar states. The barrier that is given counts from the start, and the climb out of that structure is larger."]}, "run_times": ["tighter r²SCAN+rVV10 relaxations of the phases in our DFT code, 6 runs (95 atoms): 74 to 136 s each on 8 vCPUs (AMD EPYC, Intel Xeon).", "one route's r²SCAN+rVV10 relaxations and elastic bands in our DFT code, with starts and steps from PET-MAD, 3 runs (95 atoms): 1,103 to 1,302 s each on 8 vCPUs (Intel Xeon).", "a search for paths with PET-MAD, and its r²SCAN+rVV10 saddles in our DFT code, 2 runs (95 atoms): 1,019 to 2,378 s each on 16 vCPUs (Intel Xeon).", "r²SCAN+rVV10 single points in our DFT code, with a search for lower electronic states and Bader charges (95 atoms): 3,351 s on 8 vCPUs (AMD EPYC).", "the phases, bands and saddle relaxed again in r²SCAN, in our DFT code, with steps from PET-MAD (95 atoms): 3,639 s on 8 vCPUs (Intel Xeon).", "tighter r²SCAN relaxations of the phases in our DFT code (95 atoms): 380 s on 8 vCPUs (Intel Xeon).", "r²SCAN single points in our DFT code, with a search for lower electronic states (95 atoms): 1,969 s on 8 vCPUs (Intel Xeon).", "the phases, bands and saddle relaxed again in PBEsol, in our DFT code, with steps from PET-MAD (95 atoms): 2,646 s on 8 vCPUs (Intel Xeon).", "tighter PBEsol relaxations of the phases in our DFT code (95 atoms): 155 s on 8 vCPUs (AMD EPYC).", "PBEsol single points in our DFT code, with a search for lower electronic states (95 atoms): 359 s on 8 vCPUs (Intel Xeon).", "the phases, bands and saddle relaxed again in LDA, in our DFT code, with steps from PET-MAD (95 atoms): 2,509 s on 8 vCPUs (Intel Xeon).", "tighter LDA relaxations of the phases in our DFT code (95 atoms): 304 s on 8 vCPUs (Intel Xeon).", "LDA single points in our DFT code, with a search for lower electronic states (95 atoms): 309 s on 8 vCPUs (Intel Xeon).", "HSE06 single points in our DFT code, with a search for lower electronic states (95 atoms): 2,208 s on 16 vCPUs (Intel Xeon).", "r²SCAN+rVV10 single points in our DFT code, with a search for lower electronic states and Berry phases (95 atoms): 2,168 s on 8 vCPUs (Intel Xeon).", "r²SCAN single points in our DFT code, with a search for lower electronic states and Berry phases (95 atoms): 3,567 s on 8 vCPUs (Intel Xeon).", "PBEsol single points in our DFT code, with a search for lower electronic states and Berry phases (95 atoms): 373 s on 8 vCPUs (AMD EPYC).", "LDA single points in our DFT code, with a search for lower electronic states and Berry phases (95 atoms): 508 s on 8 vCPUs (Intel Xeon).", "HSE06 single points in our DFT code, with a search for lower electronic states (95 atoms): 12 s on one H100."]}